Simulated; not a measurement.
{"formula": "Cu6Zn3Sn3Se4S8", "space_group": "Cm", "property": "electric field gradients and quadrupole couplings", "method": {"name": "r²SCAN", "program": "dft", "known_error": "In our tests on 74 crystals, 83 quadrupole couplings of various elements lay typically 10% from the measured ones, and within 25% four times in five, though small ones can be far off."}, "notes": ["The gradients are for atoms at rest. Vzz is the tensor's principal value of largest size. A coupling is the size of eQVzz/h, for the isotope's tabulated quadrupole moment Q (Stone, IAEA, INDC(NDS)-0833, 2021). A site's number counts its element's sites in the structure's order.", "Spin–orbit coupling is left out, which can move the gradients at and beside Sn. In our tests it moved some heavy elements' by next to nothing, and Bi's in Bi₂Se₃ by over half.", "The remaining notes are on the crystal's structure and ground state.", "The ground state's band edges weren't searched for again with spin–orbit coupling, so its gap with that may be too wide. The ground state's two gaps alone don't show whether spin–orbit coupling has inverted the bands.", "r²SCAN puts Cu's and Ag's filled d levels too high, so such a compound's gap is typically 0.6 to 1.1 eV too narrow, and can close."], "caution": "Some of these results are doubtful; see the notes after them.", "structure": {"cell": {"a": 7.799, "b": 7.742, "c": 17.033, "beta": 103.3}, "sites": [["Cu", "4b", 0, 0.2345, 0], ["Cu", "4b", 0.1628, 0.2498, 0.3289], ["Cu", "4b", 0.3354, 0.2361, 0.6698], ["Zn", "2a", 0.1785, 0, 0.8422], ["Zn", "2a", 0.507, 0, 0.5133], ["Zn", "2a", 0.8412, 0, 0.1723], ["Sn", "2a", 0.0023, 0, 0.5086], ["Sn", "2a", 0.3323, 0, 0.1702], ["Sn", "2a", 0.6662, 0, 0.8401], ["Se", "2a", 0.2189, 0, 0.4168], ["Se", "2a", 0.5495, 0, 0.0791], ["Se", "2a", 0.695, 0, 0.4161], ["Se", "2a", 0.8852, 0, 0.7499], ["S", "2a", 0.0335, 0, 0.084], ["S", "2a", 0.3686, 0, 0.7529], ["S", "4b", 0.0493, 0.2551, 0.5973], ["S", "4b", 0.2141, 0.2437, 0.9275], ["S", "4b", 0.3772, 0.2565, 0.2578]], "relaxed_in": "r²SCAN", "starting_structure": "a calculated one from the Materials Project"}, "values": {"sites": {"Cu1": {"Vzz_1e21_V_per_m2": 1.78, "asymmetry": 0.61, "Vzz_axis": "at 57° to its shortest bond (to S)", "isotope": "63Cu", "quadrupole_coupling_size_MHz": 9.45, "highest_NQR_line_MHz": 5.01}, "Cu2": {"Vzz_1e21_V_per_m2": 2.22, "asymmetry": 0.22, "Vzz_axis": "along b", "isotope": "63Cu", "quadrupole_coupling_size_MHz": 11.8, "highest_NQR_line_MHz": 5.95}, "Cu3": {"Vzz_1e21_V_per_m2": 1.72, "asymmetry": 0.61, "Vzz_axis": "at 55° to its shortest bond (to S)", "isotope": "63Cu", "quadrupole_coupling_size_MHz": 9.13, "highest_NQR_line_MHz": 4.84}, "Zn1": {"Vzz_1e21_V_per_m2": 0.77, "asymmetry": 0.53, "isotope": "67Zn", "quadrupole_coupling_size_MHz": 2.28, "highest_NQR_line_MHz": 0.652}, "Zn2": {"Vzz_1e21_V_per_m2": 1.04, "asymmetry": 0.82, "isotope": "67Zn", "quadrupole_coupling_size_MHz": 3.07, "highest_NQR_line_MHz": 0.836}, "Zn3": {"Vzz_1e21_V_per_m2": 0.67, "asymmetry": 0.62, "isotope": "67Zn", "quadrupole_coupling_size_MHz": 1.97, "highest_NQR_line_MHz": 0.556}, "Sn1": {"Vzz_1e21_V_per_m2": -2.07, "asymmetry": 0.28}, "Sn2": {"Vzz_1e21_V_per_m2": -2.23, "asymmetry": 0.81}, "Sn3": {"Vzz_1e21_V_per_m2": -2.12, "asymmetry": 0.83}, "Se1": {"Vzz_1e21_V_per_m2": 26.4, "asymmetry": 0.55}, "Se2": {"Vzz_1e21_V_per_m2": 27.1, "asymmetry": 0.4}, "Se3": {"Vzz_1e21_V_per_m2": 26.6, "asymmetry": 0.55}, "Se4": {"Vzz_1e21_V_per_m2": 27.2, "asymmetry": 0.4}, "S1": {"Vzz_1e21_V_per_m2": 10.7, "asymmetry": 0.56, "isotope": "33S", "quadrupole_coupling_size_MHz": 18.0, "highest_NQR_line_MHz": 9.47}, "S2": {"Vzz_1e21_V_per_m2": 10.7, "asymmetry": 0.56, "isotope": "33S", "quadrupole_coupling_size_MHz": 18.0, "highest_NQR_line_MHz": 9.47}, "S3": {"Vzz_1e21_V_per_m2": 10.3, "asymmetry": 0.29, "isotope": "33S", "quadrupole_coupling_size_MHz": 17.2, "highest_NQR_line_MHz": 8.73}, "S4": {"Vzz_1e21_V_per_m2": 10.3, "asymmetry": 0.28, "isotope": "33S", "quadrupole_coupling_size_MHz": 17.3, "highest_NQR_line_MHz": 8.78}, "S5": {"Vzz_1e21_V_per_m2": 10.3, "asymmetry": 0.26, "isotope": "33S", "quadrupole_coupling_size_MHz": 17.3, "highest_NQR_line_MHz": 8.73}}}, "ground_state": {"method": "r²SCAN", "program": "dft", "energy_above_hull_meV_per_atom": 18, "magnetic_order": "none"}, "notes_on_the_results": {"notes": ["By Löwdin's projections, Cu1's d orbitals hold 9.81 electrons, and dxy + dx²−y² − (dxz + dyz)/2 − dz² is 0.00, with z along the axis of Vzz; Cu2's d orbitals hold 9.81 electrons, and dxy + dx²−y² − (dxz + dyz)/2 − dz² is 0.00, with z along the axis of Vzz; Cu3's d orbitals hold 9.80 electrons, and dxy + dx²−y² − (dxz + dyz)/2 − dz² is 0.00, with z along the axis of Vzz. These counts move charge from anions to cations, so they compare only between sites with like neighbours, and to about 0.03 electron. A positive imbalance makes Vzz more positive, but uneven p orbitals, which aren't counted, often outweigh it.", "Where the asymmetry is near 1, Vzz's sign and axis say little."]}, "run_times": {"this_property": ["r²SCAN single point with electric field gradients (24 atoms, 80 k-points): 26 s on 16 vCPUs (AMD EPYC).", "r²SCAN single point (24 atoms, 80 k-points): 40 s on 16 vCPUs (AMD EPYC).", "Together these used 18 vCPU-minutes."]}}